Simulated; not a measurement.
{"formula": "V5S8", "space_group": "C2/m", "property": "band gap", "method": {"name": "HSE06, without phonons or spin–orbit coupling", "program": "dft", "known_error": "In our tests on 44 magnetic insulators of 3d metals, HSE06 missed the measured gap, mostly an edge of absorption, by 0.7 eV on average, and was usually too wide."}, "notes": ["Whether the gap is direct is judged in the zone of the magnetic cell, which is twice as large as the crystal's primitive cell and folds its bands.", "HSE06 can open a false gap in a magnetic chalcogenide, pnictide or intermetallic compound of V, Cr, Fe, Co or Ni that is really a metal, or make a real gap far too wide: in one of our tests three times the measured one.", "The remaining notes are on the crystal's structure and ground state.", "r²SCAN can choose the wrong magnetic order, or give one to a crystal that really has none."], "caution": "The crystal's structure or ground state is in some doubt; see the notes after the results.", "structure": {"cell": {"a": 11.388, "b": 6.846, "c": 8.058, "beta": 134.02}, "sites": [["V", "2a", 0, 0, 0], ["V", "4h", 0, 0.2804, 0.5], ["V", "4i", 0.2778, 0, 0.0352], ["S", "4i", 0.0141, 0, 0.3186], ["S", "4i", 0.4435, 0, 0.6577], ["S", "8j", 0.21, 0.2457, 0.1675]], "relaxed_in": "r²SCAN", "starting_structure": "a calculated one from the Materials Project"}, "values": {"band_gap_eV": 1.07, "gap_type": "indirect", "least_direct_gap_eV": 1.14}, "ground_state": {"method": "r²SCAN", "program": "dft", "energy_above_hull_meV_per_atom": 0, "band_gap_eV": 0.16, "magnetic_order": "antiferromagnetic"}, "notes_on_the_results": {"notes": ["The remaining notes are on the crystal's structure and ground state.", "Only estimates put some other structures of this formula higher, so one may still be lower. They rest partly on a stored DFT result in the DFT code's r²SCAN+rVV10, shifted by a fit to the scale of the DFT code's r²SCAN, and partly on a structure that a learned potential relaxed, and DFT didn't.", "In its magnetic order, a distortion strains the crystal by up to 0.9% and shifts atoms by up to 0.07 Å, which is averaged out in the structure that is given.", "Calculated moments can open a gap as narrow as this crystal's in one that is really a metal, as r²SCAN's do in TaSe₂, though a real gap may also be wider."]}, "run_times": {"this_property": ["HSE06 single point with band energies (26 atoms, 18 k-points, bands at 3 k-points, spin-polarised): 13 min on 16 vCPUs (Intel Xeon)."]}}